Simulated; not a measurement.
{"formula": "V4Co5Sb5", "space_group": "I-4", "property": "surface energy and band edges", "of": {"face": "(1 1 0)", "termination": "half a plane of Sb, with Co at 0.69 Å beneath it as cut"}, "method": {"name": "r²SCAN on a slab, with HSE06 for the band edges that are marked so", "program": "dft", "known_error": "In our tests on ten faces, ionisation energies were on average 0.4 eV off in HSE06 and 0.8 in r²SCAN, and up to 1.1 and 1.7 too low (MgO), and seven faces' affinities 0.3 and 0.4 eV off on average, and up to 0.9 and 1.2; the surface energy is untested."}, "notes": ["The slab has no spin, so any moment that Co would take up at the face is left out.", "The band edges are the crystal's own, and leave out the face's states in the gap.", "The cut leaves half of one plane on each side, and a face that ends in a whole plane can have very different values.", "The cut breaks 10.9 Co–Sb (2.48 to 2.52 Å), 10.9 V–Sb (2.84 to 2.93 Å) and 5.5 V–Co (2.43 Å) bonds per nm², for the two new faces together.", "The slab is bare and stoichiometric. A learned potential (PET-OMat) chose its cut and starting positions, from which r²SCAN relaxed it, with its middle held. A reconstruction may have been missed.", "The values leave out spin–orbit coupling."], "caution": "The crystal's structure or ground state is in some doubt; see the notes after the results.", "values": {"surface_energy_J_per_m2": 1.74, "ionisation_energy_eV": 4.76, "electron_affinity_eV": 3.89, "ionisation_energy_hse06_eV": 4.99, "electron_affinity_hse06_eV": 3.64, "gap_at_face_eV": 0.31, "filled_surface_states_above_valence_top_eV": 0.28, "empty_surface_states_below_conduction_bottom_eV": 0.29, "tensile_surface_stress_averaged_over_directions_N_per_m": 1.6, "outer_atoms_move_out_from_slab_middle_A": {"Sb": -0.06}}, "structure": {"cell": {"a": 9.026, "c": 5.747}, "sites": [["V", "8g", 0.0972, 0.2005, 0.2585], ["Co", "2a", 0, 0, 0], ["Co", "8g", 0.1072, 0.7149, 0.473], ["Sb", "2c", 0, 0.5, 0.25], ["Sb", "8g", 0.0885, 0.2169, 0.7608]], "relaxed_in": "r²SCAN", "starting_structure": "a calculated one from the Open Quantum Materials Database", "slab": {"atoms": 84, "thickness_A": 19.1, "surface_cell": {"a": 5.75, "b": 12.76, "gamma": 90.0}}}, "ground_state": {"method": "r²SCAN", "program": "dft", "energy_above_hull_meV_per_atom": 0, "magnetic_order": "none"}, "notes_on_the_results": {"notes": ["Another cut of this face gives 1.77 J/m², as the mean of its two sides.", "Another cut of this face gives 1.74 J/m², as the mean of its two sides.", "The remaining notes are on the crystal's structure and ground state.", "Without spin–orbit coupling, a narrow gap in r²SCAN of a compound of Sb, Te, Hg or Tl can be too wide as well as too narrow."]}, "run_times": {"this_property": ["The learned potential PET-OMat, first guess at the structure, which DFT may not use (14 atoms): 10 s on 4 vCPUs (AMD EPYC).", "The learned potential PET-OMat, screening and relaxations of candidate slabs, 3 runs (at most 128 atoms): from 48 s (1 face) to 7.0 min (14 faces) on 16 vCPUs, summing to 9.3 min.", "r²SCAN single point, 28 runs: from 23 s (28 atoms, 12 k-points, cell with vacuum) to 18 min (126 atoms, 32 k-points, cell with vacuum) on 16 vCPUs (Intel Xeon), summing to 2.2 h.", "r²SCAN single point (14 atoms, 150 k-points): 81 s on 4 vCPUs (Intel Xeon).", "r²SCAN relaxation in a fixed cell, 16 runs (cell with vacuum): from 56 s (28 atoms, 16 k-points, 6 steps) to 17 min (126 atoms, 18 k-points, 5 steps) on 16 vCPUs (Intel Xeon), summing to 1.9 h.", "HSE06 single point with band energies (14 atoms, 81 k-points, bands at 4 k-points): 69 s on 16 vCPUs (Intel Xeon).", "r²SCAN single point with band energies, 2 runs (14 atoms, bands at 1 k-point): 21 s (81 k-points) and 24 s (5×5×5 k-mesh) on 4 vCPUs (Intel Xeon).", "r²SCAN single point with band energies, 2 runs (84 atoms, 15 k-points, cell with vacuum): 4.8 min (bands at 18 k-points) and 11 min (bands at 17 k-points) on 16 vCPUs (Intel Xeon).", "HSE06 single point, 3 runs (cell with vacuum): from 2.3 min (28 atoms, 12 k-points) to 10 min (56 atoms, 6 k-points) on 16 vCPUs (Intel Xeon), summing to 22 min.", "Together these used 77 vCPU-hours.", "These runs were for 6 cuts of its faces together."]}}